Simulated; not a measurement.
{"formula": "BaSr2O3", "space_group": "P-3m1", "property": "point defect", "of": {"defect": "N on O's site", "site": ["O", "2d", "1/3", "2/3", 0.8189]}, "method": {"name": "HSE06 supercell at one k-point, with the atoms held where r²SCAN left them after a search in PBEsol, and corrected for its size, with a higher spin's energy counted from its closed shell's by a second code", "program": "VASP 6.6.1, with our DFT code for the band gap and the permittivities, our DFT code for the energy of a higher spin against its closed shell, and pydefect 0.10.1 for the correction", "known_error": "Only two deep acceptors' levels were checked, which were 0.06 and 0.13 eV deeper than measured. None of those checks against measurement had a state whose energy was counted from its closed shell's by a second code, as one is here."}, "notes": ["The remaining notes are on the crystal's structure and ground state.", "The gap in r²SCAN is typically 20 to 30% too narrow, by our tests."], "caution": "Some of these results are doubtful; see the notes after them.", "values": {"host_band_gap_eV": 4.16, "stable_charges": null, "transition_levels": [{"charges": "+3/+2", "above_valence_band_eV": null, "below_conduction_band_eV": null}, {"charges": "+2/+1", "above_valence_band_eV": null, "below_conduction_band_eV": null}, {"charges": "+1/0", "above_valence_band_eV": null, "below_conduction_band_eV": null}, {"charges": "0/-1", "above_valence_band_eV": 2.52, "below_conduction_band_eV": 1.64}]}, "structure": {"cell": {"a": 3.731, "c": 9.195}, "sites": [["Ba", "1a", 0, 0, 0], ["Sr", "2d", "1/3", "2/3", 0.3404], ["O", "1b", 0, 0, 0.5], ["O", "2d", "1/3", "2/3", 0.8189]], "relaxed_in": "r²SCAN", "starting_structure": "a calculated one from the Open Quantum Materials Database"}, "ground_state": {"method": "r²SCAN", "program": "our DFT code", "energy_above_hull_meV_per_atom": 20, "magnetic_order": "none"}, "notes_on_the_results": {"notes": ["Charges from +3 to −1 were calculated, in a supercell of 54 atoms whose images lie 11.2 Å apart. There, at one mean-value k-point, away from Γ, VASP relaxed 22 defect structures with PBEsol, and then, with r²SCAN, the best at each charge that the defect held. A relaxation stops, often at its first step in the second functional, once it is predicted to gain under 4 meV more in the first or 8 meV in the second, and that gain is counted. One that runs out of steps may have up to 50 meV left. The size correction (after Kumagai and Oba) uses a static permittivity of 23 to 25 by axis. Of two sites it is on the one that is lowest at a charge of −1, by 0.09 eV in PBEsol. Its other charges were started only there, and on another site its levels may differ.", "VASP then ran HSE06 on five of the defect's structures and on the perfect cell, with the atoms held. Those are the states that were stable in r²SCAN or might become so, and the hybrid hasn't tested any other charge. The valence-band top is the perfect cell's highest level, moved by r²SCAN's step from its k-point to the true top, and the gap of 4.2 eV is HSE06's by our DFT code.", "The level (0/−1) lies 2.52 eV above the valence-band top and 1.64 eV below the conduction-band bottom.", "At a charge of −1, it has 3 Ba at 2.64 Å and 3 Sr at 2.66 Å, where O had 3 Sr at 2.61 Å and 3 Ba at 2.72 Å. At a charge of 0, with one unpaired electron and 82% of the atoms' spin on one N, it has 3 Ba at 2.62 to 2.80 Å and 3 Sr at 2.69 Å, where O had 3 Sr at 2.61 Å and 3 Ba at 2.72 Å. At a charge of +1, with two unpaired electrons and 84% of the atoms' spin on one N, it has 3 Sr at 2.73 Å and 3 Ba at 2.82 to 2.86 Å, where O had 3 Sr at 2.61 Å and 3 Ba at 2.72 Å. At a charge of +2, with one unpaired electron and 91% of the atoms' spin on one N and one O, it has 1 O at 1.38 Å, 3 Sr at 2.61 to 2.73 Å and 1 Ba at 2.81 Å, where O had 3 Sr at 2.61 Å and 3 Ba at 2.72 Å (of which 2 Ba are now 3.17 Å away), and lies 0.5 Å off the site, and one O atom has moved 1.7 Å towards the defect's site. At a charge of +3, with two unpaired electrons and 85% of the atoms' spin on one N and one O, it has 1 O at 1.29 Å and 2 Sr at 2.48 Å, where O had 3 Sr at 2.61 Å and 3 Ba at 2.72 Å (of which 3 Ba are now 3.17 to 3.83 Å away and 1 Sr is now 2.91 Å away), and lies 1.2 Å off the site, and one O atom has moved 1.1 Å towards the defect's site.", "Where a closed shell's last filled and first empty orbitals lay close in energy and were at least partly localised, our DFT code relaxed it in r²SCAN both without spin and as a triplet. For the charge of +3, where they lay 0.17 eV apart, the triplet was then relaxed in VASP too, and there it lies 0.83 eV lower than the closed shell, and so takes its place. Our DFT code then ran HSE06 on both spins, each held at its own structure in r²SCAN. The higher spin's energy is VASP's for the closed shell plus our DFT code's difference, and its atoms' spins are our DFT code's, by Hirshfeld's partition. In HSE06 the triplet at +3 is 0.91 eV lower than the closed shell, and takes its place. No state with opposed spins and no net moment was sought.", "At a charge of +3, HSE06 leaves a force of 1.1 eV/Å, net of any in the perfect cell, on an atom, so that state might gain up to some tenths of an eV by relaxing.", "No charge more positive than +3 was calculated, though it may reach one, so a level may be missing. Each charge's spin was chosen at a k-point that splits degenerate levels, and in PBEsol unless another came close there or a triplet was run as above, so a higher one may be the true one. Only the nearest neighbours are listed, so longer bonds may be left out.", "The charges +2 and +1 came out stable by no more than this method's error, so they may not all be stable. HSE06 often makes so wide a gap too narrow, by a few tenths of an eV or, in the widest, by over 2 eV, so levels may lie further from one edge or both than is given, and one just inside the true gap may be missed.", "With two or more holes, this defect may have a lower structure than the search found, since the atoms around it can then bond or move in more ways than were tried. So the values that this is likeliest to change aren't given, and the others are for the structures that were found."]}, "run_times": {"this_property": ["Our DFT code, r²SCAN single point (6 atoms, 72 k-points): 3 s on 4 vCPUs (Intel Xeon 6975P-C).", "Our DFT code, HSE06 single point with band energies (6 atoms, 50 k-points, bands at 1 k-point): 14 s on 16 vCPUs (AMD EPYC).", "Our DFT code, r²SCAN single point with band energies (6 atoms, 243 k-points, bands at 4 k-points): 5 s on 4 vCPUs (Intel Xeon 6975P-C).", "Our DFT code, r²SCAN DFPT Γ-point phonons, permittivity and Born charges with their ground state (6 atoms, 72 k-points, further k-points of its own for the field's response): 23 s on 4 vCPUs (Intel Xeon Platinum 8488C).", "pydefect, finite-size charge corrections, 31 runs: 2 to 3 s each on 4 vCPUs, summing to 69 s.", "Our DFT code, r²SCAN relaxation of a supercell's atoms, to compare its spins, 2 runs (54 atoms, 1 k-point): 71 s (3 steps) and 3.1 min (spin-polarised, 4 steps) on 4 vCPUs (Intel Xeon).", "Our DFT code, HSE06 single point of a supercell, to compare its spins, 2 runs (54 atoms, 1 k-point): 3.6 min (spin-polarised) and 3.7 min on 4 vCPUs (Intel Xeon).", "Its runs, timed or not, include those on the perfect crystal, and the semilocal search for the defect's structures."]}}